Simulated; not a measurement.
{"formula": "C", "space_group": "R-3m", "property": "band gap", "method": {"name": "HSE06, without phonons or spin–orbit coupling", "program": "dft", "known_error": "In our tests HSE06 closed several narrow gaps, of up to 0.3 eV, and an optical one of 0.75 eV. A zero can also be false where the real crystal has a lower symmetry."}, "caution": "The crystal's structure or ground state is in some doubt; see the notes after the results.", "values": {"band_gap_eV": 0.0}, "measured": ["Measured on C (phase not stated): band gap 5.3 eV.", "Measured on C (diamond, Fd-3m): band gap 5.4 eV (0 K).", "Measured on C (diamond, Fd-3m): band gap 5.4 eV (300 K)."], "structure": {"cell": {"a": 2.455, "c": 10.048}, "sites": [["C", "6c", 0, 0, 0.1667]], "relaxed_in": "r²SCAN+rVV10", "starting_structure": "a calculated one from the Alexandria database"}, "ground_state": {"method": "r²SCAN+rVV10", "program": "dft", "energy_above_hull_meV_per_atom": 0, "band_gap_eV": 0.0, "magnetic_order": "none"}, "notes_on_the_results": {"notes": ["The bands touch, cross or nearly do, so any gap is under 0.05 eV.", "The band edges aren't followed once the gap has closed, so how far the bands overlap or have crossed is unknown.", "The remaining notes are on the crystal's structure and ground state.", "The crystal's relaxation moved far from the starting structure.", "The crystal's relaxation began in space group C2/m with 2 atoms in the primitive cell, and ended within 0.03 Å of the higher symmetry of space group R-3m.", "The ground state's bands, in r²SCAN+rVV10, touch or overlap only slightly, and that functional can close a real gap."]}, "run_times": {"this_property": ["HSE06 single point with band energies (2 atoms, 864 k-points, bands at 2 k-points): 6 s on 16 vCPUs (AMD EPYC)."]}}